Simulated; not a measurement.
{"step": "CH2CCHCCH* → CHCCHCCH* + H*", "face": "IrAl(110)", "about": "Part of a network of reactions for the thermal atomic layer deposition of IrAl on itself. The slab was cut from the crystal at rev-vdW-DF2's lattice (a = 3.006 Å), and is 6.5 Å thick, with its lowest 50% of atoms held and Al and Ir outermost. In rev-vdW-DF2 it had the lowest surface energy, by only 1 to 3%, of 8 endings of 5 low-index faces that aren't polar, each in its smallest cell, at chemical potentials midway between those of the film's equilibria with its two neighbouring solids. In rev-vdW-DF2's tests of this slab with Cl, CO and an adatom, a finer k-mesh than the energies' moved an energy of adsorption by up to 0.04 eV (2.2%), a wider cell (where the site was the same) by 0.02 eV (1.0%), and more held layers by 0.08 eV (4.1%), where the percentages are of those energies' mean size.", "method": "Plane-wave PAW DFT in our DFT code. rev-vdW-DF2 made the structures and vibrations, from starts that learned potentials proposed, and r²SCAN+rVV10, optB88-vdW and RPBE are single points on those structures. optB88-vdW is close kin to rev-vdW-DF2, so their agreement shows little, and RPBE has no dispersion, so it binds large fragments too weakly. A star marks what is adsorbed. Each fragment is alone in its cell on a clean face, where a film that grows is crowded and rough. Energies are electronic, with no zero-point energy unless they say so. The slab is Al32Ir32, with its lowest 32 atoms held, in a cell of 1.02 nm² by 22.5 Å, with a dipole correction. Its k-mesh is 2×2 shifted for structures and 3×3 for energies, which are extrapolated from a Gaussian smearing of 0.2 eV. Each energy had a search for lower electronic states. rev-vdW-DF2's also tested for a magnet, and the other methods have spin only where it found one. Wavenumbers are with the slab held still, so by the reduced mass the stretch of a bond to one of its atoms is too low, by up to about half where that atom is much the lighter. Reactants and products are each at their lowest found, and apart, from runs that aren't among those timed here. Free molecules and solids were relaxed in rev-vdW-DF2 too, in cells and meshes of their own, and each method has one cutoff for them and the slab. Atoms count as bonded within 1.22 times the sum of their covalent radii plus 0.1 Å, and hollows of different stacking aren't told apart.", "search": "The learned potential PET-MAD began 18 scans and 40 guesses with the bonds half made, and refined the lowest, which it also tried at 24 other places. Another learned potential climbed from 32 copies of the lowest tops. DFT tried 3 of the lowest paths, and a lower one may exist. Moves between sites and conformers are taken to be faster than the step. One calculator jumped between all these structures, which is the likely cause of any warning on its trajectory's energy.", "known_errors": ["Against 15 barriers of small molecules on Ru, Rh, Ir and NiAl, derived from measurements (three are those of functionals that match molecular beams, one of them RPBE), the mean absolute error was 0.41 eV (46% of the mean size) in rev-vdW-DF2, 0.50 (55%) in r²SCAN+rVV10, 0.35 (39%) in optB88-vdW and 0.16 (18%) in RPBE. On average rev-vdW-DF2 put the 7 from the gas 0.56 eV (77%) too low, the 5 splittings on the surface 0.29 eV (31%) too low and the 3 recombinations 0.28 eV (22%) too high. In rev-vdW-DF2, 29 differences between them of over 0.2 eV (0.87 on average) were 58% off, and 86% had the right sign. So rev-vdW-DF2 missed our pass mark (0.2 eV and 25%, with differences under 50% off and 85% right in sign). RPBE met it. Trends between faces are barely tested. No measured case had a halogen, a precursor or a large ligand, or was on Mo or a silicide.", "A random 162 steps were searched again on PET-MAD alone, about three times as hard and from another seed. In rev-vdW-DF2 its top was over 0.1 eV lower (about 14% of a typical barrier) in 24, and that much higher in 11. Only 10 of the lower ones were converged saddles that lead to the products, and those were at most 0.5 eV lower.", "As a test of the program alone, VASP made r²SCAN+rVV10 single points on the same structures for 1099 steps of smaller fragments without spin. Its barriers differed from our DFT code's by a mean 0.004 eV (0.6% of their mean size), and by at most 0.03."], "outcome": "The top is a saddle that was converged on DFT's forces, with a negative curvature along its mode. DFT relaxations from its two sides gave the structures before and after it. Those could stop at 0.05 eV/Å, so either may be a shelf and no true minimum.", "top_above_the_reactants_eV": {"rev-vdW-DF2": 0.53, "r²SCAN+rVV10": 0.47, "optB88-vdW": 0.67, "RPBE": 0.56, "range": "0.20 eV, 36% of their mean size (0.20 eV without RPBE)"}, "top_above_the_free_molecule_eV": {"rev-vdW-DF2": -3.11, "r²SCAN+rVV10": -3.61, "optB88-vdW": -2.72, "RPBE": -1.67, "range": "1.94 eV, 70% of their mean size (0.89 eV without RPBE)", "signs": "agree"}, "reaction_energy_eV": {"rev-vdW-DF2": -0.09, "r²SCAN+rVV10": -0.15, "optB88-vdW": 0.01, "RPBE": -0.05, "range": "0.16 eV, of values near zero (0.16 eV without RPBE)", "signs": "too near zero to tell"}, "rates": {"about": "By transition-state theory, at kT/h over the highest in free energy of the top and the two sides, with no tunnelling, diffusion or count of equivalent paths. Where two fragments meet, a constant is per site, and is to be multiplied by both coverages. The adsorbate's atoms vibrate harmonically on a rigid slab, with imaginary modes and those under 50 cm⁻¹ raised to that, which understates the entropy of what is loosely bound.", "°C": [200, 300, 400], "forward": {"rev-vdW-DF2_zero_point_change_to_the_top_eV": -0.15, "rev-vdW-DF2_prefactor_over_the_top_at_300_°C_per_s": "6.3e+12", "log10_rate_constant_per_s": {"rev-vdW-DF2": [8.7, 9.4, 10.0], "r²SCAN+rVV10": [9.3, 10.0, 10.5], "optB88-vdW": [7.3, 8.3, 9.0], "RPBE": [8.4, 9.2, 9.8], "range": [2.0, 1.7, 1.5], "range_without_RPBE": [2.0, 1.7, 1.5]}}, "backward": {"rev-vdW-DF2_zero_point_change_to_the_top_eV": 0.0, "rev-vdW-DF2_prefactor_over_the_top_at_300_°C_per_s": "2.5e+12", "log10_rate_constant_per_s": {"rev-vdW-DF2": [5.8, 6.9, 7.7], "r²SCAN+rVV10": [5.8, 7.0, 7.8], "optB88-vdW": [5.4, 6.6, 7.5], "RPBE": [5.8, 7.0, 7.8], "range": [0.4, 0.4, 0.3], "range_without_RPBE": [0.4, 0.4, 0.3]}}, "from_the_gas": {"about": "Of an ideal gas that is trapped at every collision, and then either leaves or takes this step, on 15 sites a nm².", "collisions_per_site_and_s_at_10_Pa": [10000.0, 9200.0, 8500.0], "log10_chance_per_collision": {"rev-vdW-DF2": [0.0, 0.0, 0.0], "r²SCAN+rVV10": [0.0, 0.0, 0.0], "optB88-vdW": [0.0, 0.0, 0.0], "RPBE": [0.0, 0.0, 0.0], "range": [0.0, 0.0, 0.0], "range_without_RPBE": [0.0, 0.0, 0.0]}}}, "in_rev-vdW-DF2": {"apart": {"CH2CCHCCH*": "C to 2 Ir; C to 1 Al and 1 Ir (×2); C to 1 Al; C to 1 Ir", "CHCCHCCH*": "C to 2 Ir; C to 1 Al and 1 Ir (×3); C to 1 Al", "H*": "H to 1 Ir"}, "along_the_path": {"before": {"eV_against_the_top_on_the_structures_mesh": -0.3, "parting_C7–H9_Å": 1.1, "bonded": "C to 2 Ir; C to 1 Al and 1 Ir (×2); C to 1 Al"}, "top": {"eV_against_the_top_on_the_structures_mesh": 0.0, "parting_C7–H9_Å": 1.48, "bonded": "C to 2 Ir; C to 1 Al and 1 Ir (×3); C to 1 Al; H to 1 Ir"}, "after": {"eV_against_the_top_on_the_structures_mesh": -0.44, "parting_C7–H9_Å": 2.43, "bonded": "C to 2 Ir; C to 1 Al and 1 Ir (×3); C to 1 Al; H to 1 Ir"}}, "at_the_top": {"bonds_to_the_slab_Å": {"C1–Ir(s)": [2.09, 2.26], "C3–Ir(s)": [2.09], "C3–Al(s)": [2.26], "C4–Al(s)": [2.49], "C6–Ir(s)": [2.06], "C6–Al(s)": [2.26], "C7–Al(s)": [2.18], "C7–Ir(s)": [2.22], "H9–Ir(s)": [1.68]}, "own_bonds_Å": {"C1–H2": 1.1, "C1–C3": 1.42, "C3–C4": 1.37, "C4–H5": 1.1, "C4–C6": 1.49, "C6–C7": 1.39, "C7–H8": 1.1}, "bader_charge_e": -1.32, "bader_charges_e": {"C1": -0.24, "H2": 0.06, "C3": -0.45, "C4": -0.08, "H5": 0.07, "C6": -0.33, "C7": -0.43, "H8": 0.07, "H9": 0.01}, "work_function_eV": {"clean": 5.22, "with_it": 4.48}, "d_band_centre_of_the_bonded_atoms_when_clean_eV": -1.69, "largest_move_of_a_slab_atom_Å": 0.24, "wavenumbers_cm-1": "815i 216 218 285 316 362 417 441 466 547 567 614 688 751 784 821 946 1013 1082 1126 1215 1360 1550 1845 3009 3010 3024", "structure_Å": "C1 0.00 0.00 1.54; H2 -0.57 0.42 2.38; C3 0.35 -1.37 1.55; C4 1.20 -2.30 2.08; H5 1.86 -2.04 2.92; C6 1.38 -3.63 1.42; C7 0.57 -4.75 1.59; H8 -0.17 -4.85 2.39; H9 1.25 -6.07 1.55; Ir(s) -0.91 -1.24 -0.12; Ir(s) 0.75 1.05 -0.11; Al(s) 1.86 -1.35 -0.12; Al(s) -0.21 -3.75 -0.17; Ir(s) 2.61 -3.84 -0.21; Ir(s) 0.90 -6.17 -0.09"}}, "notes": ["No barrier was sought between the gas and its adsorbed state."], "run_times": ["a search for a fragment's poses with the learned potential PET-MAD (73 atoms): 342 s on 16 vCPUs (Intel Xeon).", "a search for a step's saddles with the learned potential PET-MAD (73 atoms): 524 s on 16 vCPUs (AMD EPYC).", "rev-vdW-DF2 search for a saddle and its ends in our DFT code, with the learned potential PET-MAD choosing the steps (73 atoms): 365 s on 16 vCPUs (AMD EPYC).", "rev-vdW-DF2 relaxation of a slab in our DFT code (64 atoms): 18 s on 16 vCPUs (AMD EPYC).", "rev-vdW-DF2 single point on a slab in our DFT code, with a search for lower electronic states, 3 runs (64 to 73 atoms): 18 to 173 s each on 16 vCPUs (AMD EPYC).", "r²SCAN+rVV10 single point on a slab in our DFT code, with a search for lower electronic states, 2 runs (64 to 73 atoms): 67 to 199 s each on 16 vCPUs (AMD EPYC, Intel Xeon).", "optB88-vdW single point on a slab in our DFT code, with a search for lower electronic states, 2 runs (64 to 73 atoms): 24 to 39 s each on 16 vCPUs (AMD EPYC, Intel Xeon).", "RPBE single point on a slab in our DFT code, with a search for lower electronic states, 2 runs (64 to 73 atoms): 18 to 23 s each on 16 vCPUs (AMD EPYC).", "searches for saddles and their ends with a learned potential, and not DFT (73 atoms): 17 s on one shared H100.", "rev-vdW-DF2 force constants of an adsorbate by finite differences in our DFT code, 2 runs (73 atoms): 532 to 547 s each on 16 vCPUs (Intel Xeon)."]}